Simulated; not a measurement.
{"formula": "Y7RuI12", "space_group": "R-3", "property": "magnetic ground state among collinear orders", "method": {"name": "r²SCAN+rVV10", "program": "dft", "known_error": "On oxides and halides that come out as metals without a U in our tests, it told rightly whether a magnet has a net moment or is an antiferromagnet in 25 of 44, and gave moments to 32 of 38 that have no magnetic order. Its competing phases and elements may have used any of our builds. Put on one zero, their energies agreed within 0.13 meV per atom in nine of ten, but about one magnetic run in fifty ended in another state."}, "notes": ["The moments are spins alone, and a site's is that within a sphere whose radius is about 0.4 of its atom's shortest bond.", "A label such as Y2 counts that element's sites, in the structure's order.", "The values with spin–orbit coupling rest on a further run, with no atom moved and the spins started along c. All the others leave it out.", "Without a U, r²SCAN+rVV10 can turn an insulating oxide or halide with moments into a metal.", "r²SCAN+rVV10 can give a metal moments that are too large, or that the real one lacks, and can choose the wrong order."], "caution": "Some of these results are doubtful; see the notes after them.", "structure": {"cell": {"a": 15.468, "c": 10.7}, "sites": [["Y", "3a", 0, 0, 0], ["Y", "18f", 0.0449, 0.1608, 0.3613], ["Ru", "3b", 0, 0, 0.5], ["I", "18f", 0.0152, 0.5867, 0.1614], ["I", "18f", 0.0506, 0.1803, 0.8381]], "relaxed_in": "r²SCAN+rVV10", "starting_structure": "a calculated one from the Materials Cloud three-dimensional crystals database, as copied in the data set Massive Atomic Diversity"}, "values": {"magnetic_order": "ferromagnetic", "kind_of_order_is_decided_in_this_method": false, "net_moment_μB_per_formula_unit": 1.01, "magnetisation_T": 0.016, "site_moments_μB": {"Y2": 0.05, "Ru": -0.1}, "spin_polarisation_at_fermi_level_percent": -54, "with_spin_orbit": {"net_spin_moment_μB_per_formula_unit": 1.0}, "without_it_on_the_same_k_points": {"net_spin_moment_μB_per_formula_unit": 1.01}, "list_of_orders": [{"order": "parallel spins", "energy_meV_per_magnetic_atom": 0}, {"order": "no moments", "energy_meV_per_magnetic_atom": 108}]}, "ground_state": {"method": "r²SCAN+rVV10", "program": "dft", "energy_above_hull_meV_per_atom": 0}, "notes_on_the_results": {"notes": ["By their coarse meshes of k-points, the list's energies can be several meV off.", "The polarisation is averaged over about 0.1 eV, and is negative since it favours the minority spin.", "The magnetic order is undecided, since a rougher run with opposed spins, which are slight within the atomic spheres, ended near or below parallel spins and wasn't followed up. The values are for the lowest of the other states.", "No state is clearly lower than this one, of those found from four collinear starts. The list's distances and energies, per Ru, are from rougher runs with fewer k-points, on the structure relaxed from parallel spins. With the two compared states relaxed and with the full k-points, the best other state lies 96 meV per Ru higher. Most of the moment lies outside the spheres of the atoms that count as magnetic, so these energies aren't couplings between those atoms' spins. One rougher run, whose opposed spins are slight within the atomic spheres, ended 1.3 meV per Ru below parallel spins, and isn't counted among the other states. So parallel spins may lead by less or not at all.", "The majority spin has a gap of 0.17 eV, with the Fermi level within 0.05 eV of its upper edge."]}}